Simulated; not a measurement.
{"formula": "BaSrMgAg", "space_group": "F-43m", "property": "Bader charges", "method": {"name": "r²SCAN, with Bader's analysis of the density", "program": "our DFT code", "known_error": "In our tests on over 100 crystals, our DFT code's and VASP's mean charges of an element differed by 0.01 e in the median, and by about 0.3 e at most, in perchlorates, where our DFT code's match a calculation with all the electrons."}, "notes": ["A Bader charge is not an oxidation state: in a salt it's usually smaller, and in an alloy it also counts how the atoms share the space.", "Our own script averages the atoms' charges, and gives any maximum of the density on a bond between two like atoms of a non-metal or metalloid to those atoms.", "Electrons between the atoms, as in an electride, count as an atom's unless the density has a maximum there."], "values": {"mean_charges_e": {"Ba": 0.97, "Sr": 1.19, "Mg": -0.77, "Ag": -1.39}, "mean_basin_volumes_Å3": {"Ba": 32.8, "Sr": 24.9, "Mg": 40.3, "Ag": 43.9}}, "structure": {"cell": {"a": 8.28}, "sites": [["Ba", "4a", 0, 0, 0], ["Sr", "4b", 0.5, 0.5, 0.5], ["Mg", "4c", 0.25, 0.25, 0.25], ["Ag", "4d", 0.75, 0.75, 0.75]], "relaxed_in": "r²SCAN", "starting_structure": "a calculated one from the Alexandria database"}, "ground_state": {"method": "r²SCAN", "program": "our DFT code", "energy_above_hull_meV_per_atom": 107, "magnetic_order": "none"}, "run_times": {"this_property": ["Our DFT code, r²SCAN single point with Bader charges (4 atoms, 12×12×12 k-mesh): 8 s on 4 vCPUs (AMD EPYC)."]}}